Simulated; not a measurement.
{"formula": "La3SbP2", "space_group": "Immm", "property": "orbital make-up of the electronic states", "method": {"name": "r²SCAN+rVV10, with Löwdin's projections of the states", "program": "our DFT code", "known_error": "In our tests on 61 crystals, our DFT code and VASP agreed within 0.05 eV on a centre and 1 point on a share nine times in ten, but another choice of orbitals often changes a share by 10 to 60% of itself, and typically moves a centre by 0.1 eV, or by 0.3 for an early metal's d and 0.7 for a metal's p."}, "notes": ["Our DFT code projects the states on free atoms' orbitals, made orthogonal by Löwdin's method, and our own script averages over energy, so counts and shares are approximate.", "A shell's centre is the mean energy of the middle 80% of its filled states, over all its element's atoms, and its marks are the means around their 10% and 90% points. Its count includes its share of the bonds, so a formally empty shell has one too.", "Energies are from the Fermi level, and states are counted down to −12 eV, or −17 for La 5d, Sb 5s, Sb 5p and P 3p. A shell may have gaps between its marks, so its centre is a mean and needn't be a level. Weight in a distant band can pull a mark far out, and the centre too.", "Densities of states are of both spins, and are converged to about 5%, except beside narrow peaks and in dips. Those at the Fermi level are averaged over about 0.1 eV, so beside a steep edge they take in its tail.", "The rest of the states lies in shells that aren't named, such as most elements' outer s, or in no orbital, as between the atoms. Most metals' empty p shells aren't projected on, so their neighbours' counts and shares take in part of that weight.", "The d shell of La is wide enough to take in part of the neighbours' states, so its weight in the filled states and at the Fermi level can be too high.", "The f shell of La is empty in the free atom, so its count is mixed in from other states, and its weight in the filled states and at the Fermi level depends much on the projection.", "These states are calculated without spin–orbit coupling, which would split Sb 5p."], "values": {"filled_shells": {"La 5d": {"electrons_per_atom": 1.9, "centre_eV": null, "lower_mark_eV": null, "upper_mark_eV": -0.9}, "La 4f": {"electrons_per_atom": 0.2, "centre_eV": -1.21, "lower_mark_eV": -4.1, "upper_mark_eV": -0.4}, "Sb 5s": {"electrons_per_atom": 1.5, "centre_eV": -8.3, "lower_mark_eV": -9.2, "upper_mark_eV": -7.8}, "Sb 5p": {"electrons_per_atom": 3.8, "centre_eV": -1.51, "lower_mark_eV": -3.9, "upper_mark_eV": -0.6}, "P 3p": {"electrons_per_atom": 4.0, "centre_eV": -1.71, "lower_mark_eV": -3.0, "upper_mark_eV": -1.0}}, "states_at_the_fermi_level_per_eV_per_atom": 0.057, "mean_states_per_eV_per_atom_in_ranges_from_the_fermi_level": {"−1.5 to 0 eV": 0.86, "−0.3 to 0 eV": 0.09, "0 to 0.3 eV": 0.064, "0 to 1.5 eV": 0.25}, "shares_at_the_fermi_level_percent": {"La 5d": 48, "Sb 5p": 23, "P 3p": 17, "La 4f": 10, "the rest": 2}, "states_at_the_fermi_level_per_eV_per_atom_of_its_element": {"La 5d": 0.054, "La 4f": 0.011, "Sb 5s": 0.0, "Sb 5p": 0.079, "P 3p": 0.029}}, "structure": {"cell": {"a": 4.365, "b": 6.247, "c": 13.204}, "sites": [["La", "2a", 0, 0, 0], ["La", "4i", 0, 0, 0.3205], ["Sb", "2d", 0.5, 0, 0.5], ["P", "4j", 0.5, 0, 0.1648]], "relaxed_in": "r²SCAN+rVV10", "starting_structure": "a calculated one from the Alexandria database"}, "ground_state": {"method": "r²SCAN+rVV10", "program": "our DFT code", "energy_above_hull_meV_per_atom": 45, "magnetic_order": "none"}, "notes_on_the_results": {"notes": ["Part of La 5d lies far down, among the s bands, which pull its lower mark down to −8.2 eV, and can pull its centre too, which comes out at −2.28 eV, so neither is given as a value.", "Within 1.5 eV of the Fermi level the density of states, per eV and atom and averaged over about 0.1 eV, is highest (2.56) at the lower end of that range. Within 1.5 eV of the Fermi level it is lowest (0.049) at +0.05 eV."]}, "run_times": {"this_property": ["Our DFT code, r²SCAN+rVV10 single point with density of states (6 atoms, 9×9×9 k-mesh, 16×16×16 k-mesh for the density of states): 33 s on 16 vCPUs (AMD EPYC)."]}}